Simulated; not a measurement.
{"molecule": "Ta(NtBu)(OH)3", "what": "How (tert-butylimido)trihydroxotantalum ionises, takes up an electron and breaks into ions, in the gas", "formula": "C4H12NO3Ta", "ligands": {"NtBu": "tert-butylimido", "OH": "hydroxo"}, "about": "Each species is calculated as one molecule in vacuum, in its lowest form found. Molecules are chosen to fill series, and some have never been made.", "series": ["The ions of Ta(NtBu)X3, in the gas", "The ions of Ta(NtBu)(OH)ₙ, in the gas", "Ions by the loss of NtBu from Ta(NtBu)X3, in the gas", "Ions by the loss of NtBu from Ta(NtBu)(OH)ₙ, in the gas", "Ions by the loss of X from Ta(NtBu)X3, in the gas", "Ions by the loss of OH from Ta(NtBu)(OH)ₙ, in the gas"], "method": {"program": "PySCF 2.15.1, with density fitting. Our own code converges most of its orbitals, by direct minimisation, moves the atoms, and does some of its sums in a faster order.", "structures": "Relaxed in ωB97X-D3(BJ) and def2-TZVP (def2-SVP on C and H past 12 atoms), with core potentials beyond Kr, and with diffuse s and p functions for an anion. Differences of its forces gave the harmonic vibrations. Hirshfeld's charges and spins rest on spherical, spin-restricted Hartree–Fock atoms in their ground configurations, with fractional fillings.", "search": "A neutral's shapes, conformers and spins were searched with the learned potential OrbMol-v2, and then with DFT. Each ion was relaxed in its likely spins, first in def2-SVP, from the neutral's structure, from forms that the potential proposed and, with up to 8 atoms, from stretched and bent ones. It's the lowest form that any start reached, even if its bonds changed. Other isomers weren't searched for, and may lie lower.", "energies": "Differences of single points on those structures, with all electrons and scalar relativity (X2C), in x2c-TZVPPall with diffuse s, p and d functions (on H, x2c-TZVPall with a diffuse s). Each electronic state is the lowest found in ωB97X-D3(BJ), and the other methods start from it. Open shells are unrestricted, and so is a singlet where that was found to lower it. The main method is ωB97M-V, whose VV10 term is added after convergence, and B2GP-PLYP is a double hybrid. Each species has the spin that is lowest in ωB97M-V, unless all three other functionals put another lower. PBE0, and r²SCAN more so, tend to spread a hole or an extra electron too widely, which makes such ions too stable. An anion counts only if it holds its electron, in ωB97M-V and at its own structure, since the energy of one that doesn't depends on the basis.", "shared_terms": "Every method's value includes the same spin–orbit shift, from two-component X2C with Boettger's screening, in a split-valence basis, with 30% exact and 70% non-collinear Slater exchange, whose spin part is scaled where a transition metal's spin would otherwise change. In tests that scaling itself lowered a state by up to 0.14 eV (2% of an ionisation energy), and which states had it isn't recorded. The shift can also miss much of a degenerate level's lowering, which matters most in small radicals of heavy metals. Adiabatic values and thresholds are for 0 K, with the same unscaled zero-point energies. Vertical ones have none. An affinity is positive where the anion lies below the neutral.", "neutrals_whose_search_was_refined_in_PBE0-D3(BJ)_in_dft": ["Ta(NtBu)(OH)3", "Ta(OH)3", "Ta(NtBu)(OH)2", "OH"]}, "checks_against_measurements": ["On 24 measured vertical ionisation energies of transition metals' compounds (d⁰ and d¹⁰ halides and oxides, metallocenes and two carbonyls), ωB97M-V is off by a mean of 0.22 eV (2.3%), which passes the limit of 5% that was set beforehand, as do its trends. It had no case like this one, so this counts as unchecked.", "On 23 measured adiabatic ionisation energies of transition metals' compounds (small oxides, carbonyls, Cp compounds and three monofluorides), ωB97M-V is off by a mean of 0.22 eV (2.9%), which passes the limit of 5% that was set beforehand, as do its trends. It had no case like this one, so this counts as unchecked.", "On 36 measured adiabatic electron affinities of transition metals' compounds (mostly oxides and carbonyls, with only two halides), ωB97M-V is off by a mean of 0.20 eV (9.8%), which passes the limit of 12% that was set beforehand, as do its trends. It had no case like this one, so this counts as unchecked.", "On 14 measured vertical detachment energies (two thirds of them of metal halides' closed-shell anions), ωB97M-V is off by a mean of 0.13 eV (2.7%), but that is too few to judge. It gave no value for 1 more. Its mean signed error is -2.0%, and its largest is 0.22 eV. Its differences between related molecules are 17% off, and 5 of the 5 that are clearly not zero have the right sign. The other methods' mean errors are PBE0-D3(BJ) 11.1% on 14, r²SCAN-D4 15.0% on 14, B2GP-PLYP-D3(BJ) 5.4% on 14, CCSD(T) 1.2% on 14.", "On 16 measured thresholds of dissociative ionisation (of halomethanes, three hydrides and three carbonyls), ωB97M-V is off by a mean of 0.25 eV (2.1%), which passes the limit of 3% that was set beforehand, as do its trends. It had no case like this one, so this counts as unchecked.", "Vertical affinities and the other thresholds have no check of their own."], "check_of_the_search": "120 of these molecules, of up to 25 atoms, were drawn at random and calculated again from other starts, with twice the search. Of 63 main-group ones, 59 kept their ionisation energies and adiabatic affinity within 0.05 eV (about 0.5% of an ionisation energy), and in 1 a value changed by over 0.2 eV or only one search found the ion. Of 57 with a transition metal, 54 kept their ionisation energies and adiabatic affinity within 0.05 eV (about 0.5% of an ionisation energy), and in none a value changed by over 0.2 eV or only one search found the ion.", "check_in_a_second_code": "Psi4 1.11 repeated ωB97M-V's single points for 56 small molecules drawn at random, from its own first guess and with no search for the electronic state. Of 99 adiabatic ionisation energies and affinities, 88 agree within 0.02 eV (about 0.2% of an ionisation energy, or 1% of an affinity), and 9 differ by over 0.1 eV. In 8 of those Psi4's total energies are the higher, as they would be if it stopped in a higher state. The median difference is 0.3 meV. ", "doubts": ["Some of these results are doubtful; see the notes after them."], "ionisation": {"vertical_ionisation_energy": {"eV": {"ωB97M-V": 8.95, "PBE0-D3(BJ)": 8.8, "r²SCAN-D4": 8.7, "B2GP-PLYP-D3(BJ)": 9.14}, "agreement": "They agree on its sign, and span 0.44 eV (5% of ωB97M-V's).", "of_which_eV": {"spin–orbit": -0.04}}, "adiabatic_ionisation_energy": {"eV": {"ωB97M-V": 8.05, "PBE0-D3(BJ)": 7.94, "r²SCAN-D4": 7.85, "B2GP-PLYP-D3(BJ)": 8.22}, "agreement": "They agree on its sign, and span 0.37 eV (5% of ωB97M-V's).", "of_which_eV": {"zero-point": -0.06, "spin–orbit": -0.04}}, "the_ion's_relaxation_from_the_neutral's_structure_in_ωB97M-V_eV": -0.83, "the_orbital_that_is_emptied_in_ωB97M-V": {"percent_on": {"N 2p": 59, "Ta 5d": 19, "C 2p": 12}, "rms_radius_Å": 1.6, "without_that_electron_it_is_a": "doublet"}}, "attachment": {"adiabatic_electron_affinity": {"eV": {"ωB97M-V": -0.32, "PBE0-D3(BJ)": -0.35, "r²SCAN-D4": -0.31, "B2GP-PLYP-D3(BJ)": -0.44}, "agreement": "They agree on its sign, and span 0.13 eV (41% of ωB97M-V's).", "of_which_eV": {"zero-point": 0.05, "spin–orbit": -0.03}}, "anion's_vertical_detachment_energy": {"eV": {"ωB97M-V": 1.06, "PBE0-D3(BJ)": 1.04, "r²SCAN-D4": 1.03, "B2GP-PLYP-D3(BJ)": 0.88}, "agreement": "They agree on its sign, and span 0.18 eV (17% of ωB97M-V's).", "of_which_eV": {"spin–orbit": 0.01}}, "the_extra_electron's_orbital_in_the_relaxed_anion_in_ωB97M-V": {"percent_on": {"Ta 5d": 58, "Ta 6s": 21, "O 2p": 6, "beyond the free atoms' filled and partly filled shells": 7}, "rms_radius_Å": 1.9, "without_that_electron_it_is_a": "singlet"}, "notes": ["At the neutral's structure, Ta(NtBu)(OH)3⁻ isn't bound in these calculations, so no vertical affinity is given.", "In ωB97M-V the anion lies above the neutral and a free electron, so it's at best metastable."]}, "breaking": {"a_threshold_is": "The least energy that an electron has to bring, for two parts at rest in their lowest forms. An ion can appear later than that, since no barrier or rate of breaking is calculated, and attachment happens only at the molecule's resonances, which aren't calculated either. A negative threshold means that the step gives out energy. To break a bond into neutrals or an ion pair, an electron usually has to excite the molecule first, which can take several eV more than the energy given. Only the breaks that are listed were calculated, and another, such as one within a ligand or the loss of H2 or HX, may need less.", "breaks": [{"parts": [{"species": "Ta(OH)3", "name": "trihydroxotantalum", "spins": {"Ta(OH)3": "singlet", "Ta(OH)3⁺": "doublet", "Ta(OH)3⁻": "doublet"}, "in_ωB97M-V_eV": {"adiabatic ionisation energy": 6.34, "adiabatic electron affinity": -0.11}}, {"species": "NtBu", "name": "tert-butylnitrene", "spins": {"NtBu": "triplet", "NtBu⁺": "doublet", "NtBu⁻": "doublet"}, "in_ωB97M-V_eV": {"adiabatic ionisation energy, to NtBu⁺ (rearranged)": 6.0, "adiabatic electron affinity": 0.28}, "notes": ["NtBu⁺ has 1 stretched or broken C–C bond (2.60 Å) and 1 new C–N contact at a bonding distance (1.42 Å)."]}], "thresholds": [{"bond dissociation energy at 0 K": "Ta(NtBu)(OH)3 → Ta(OH)3 + NtBu", "eV": {"ωB97M-V": 5.74, "PBE0-D3(BJ)": 5.88, "r²SCAN-D4": 5.96, "B2GP-PLYP-D3(BJ)": 6.13}, "agreement": "They agree on its sign, and span 0.39 eV (7% of ωB97M-V's).", "of_which_eV": {"zero-point": -0.16, "spin–orbit": 0.0}}, {"dissociative ionisation": "e⁻ + Ta(NtBu)(OH)3 → Ta(OH)3⁺ + NtBu + 2 e⁻", "eV": {"ωB97M-V": 12.08, "PBE0-D3(BJ)": 12.05, "r²SCAN-D4": 12.03, "B2GP-PLYP-D3(BJ)": 12.38}, "agreement": "They agree on its sign, and span 0.35 eV (3% of ωB97M-V's).", "of_which_eV": {"zero-point": -0.11, "spin–orbit": 0.01}, "dissociation_energy_of_Ta(NtBu)(OH)3⁺_into_these_in_ωB97M-V_eV": 4.03}, {"dissociative ionisation": "e⁻ + Ta(NtBu)(OH)3 → Ta(OH)3 + NtBu⁺ (rearranged) + 2 e⁻", "eV": {"ωB97M-V": 11.75, "PBE0-D3(BJ)": 11.81, "r²SCAN-D4": 11.86, "B2GP-PLYP-D3(BJ)": 12.13}, "agreement": "They agree on its sign, and span 0.38 eV (3% of ωB97M-V's).", "of_which_eV": {"zero-point": -0.16, "spin–orbit": 0.0}, "dissociation_energy_of_Ta(NtBu)(OH)3⁺_into_these_in_ωB97M-V_eV": 3.69}, {"dissociative attachment": "e⁻ + Ta(NtBu)(OH)3 → Ta(OH)3⁻ + NtBu", "eV": {"ωB97M-V": 5.85, "PBE0-D3(BJ)": 5.85, "r²SCAN-D4": 5.89, "B2GP-PLYP-D3(BJ)": 6.23}, "agreement": "They agree on its sign, and span 0.38 eV (6% of ωB97M-V's).", "of_which_eV": {"zero-point": -0.19, "spin–orbit": 0.02}, "dissociation_energy_of_Ta(NtBu)(OH)3⁻_into_these_in_ωB97M-V_eV": 5.53}, {"dissociative attachment": "e⁻ + Ta(NtBu)(OH)3 → Ta(OH)3 + NtBu⁻", "eV": {"ωB97M-V": 5.47, "PBE0-D3(BJ)": 5.68, "r²SCAN-D4": 5.67, "B2GP-PLYP-D3(BJ)": 5.89}, "agreement": "They agree on its sign, and span 0.42 eV (8% of ωB97M-V's).", "of_which_eV": {"zero-point": -0.24, "spin–orbit": 0.0}, "dissociation_energy_of_Ta(NtBu)(OH)3⁻_into_these_in_ωB97M-V_eV": 5.15}, {"ion pair": "e⁻ + Ta(NtBu)(OH)3 → Ta(OH)3⁺ + NtBu⁻ + e⁻", "eV": {"ωB97M-V": 11.81, "PBE0-D3(BJ)": 11.85, "r²SCAN-D4": 11.74, "B2GP-PLYP-D3(BJ)": 12.14}, "agreement": "They agree on its sign, and span 0.40 eV (3% of ωB97M-V's).", "of_which_eV": {"zero-point": -0.19, "spin–orbit": 0.01}}]}, {"parts": [{"species": "Ta(NtBu)(OH)2", "name": "(tert-butylimido)dihydroxotantalum", "spins": {"Ta(NtBu)(OH)2": "doublet", "Ta(NtBu)(OH)2⁺": "singlet", "Ta(NtBu)(OH)2⁻": "singlet"}, "in_ωB97M-V_eV": {"adiabatic ionisation energy": 6.94, "adiabatic electron affinity": 0.89}}, {"species": "OH", "name": "hydroxyl radical", "spins": {"OH": "doublet", "OH⁺": "triplet", "OH⁻": "singlet"}, "in_ωB97M-V_eV": {"adiabatic ionisation energy": 12.98, "adiabatic electron affinity": 1.7}}], "thresholds": [{"bond dissociation energy at 0 K": "Ta(NtBu)(OH)3 → Ta(NtBu)(OH)2 + OH", "eV": {"ωB97M-V": 5.41, "PBE0-D3(BJ)": 5.32, "r²SCAN-D4": 5.37, "B2GP-PLYP-D3(BJ)": 5.46}, "agreement": "They agree on its sign, and span 0.14 eV (3% of ωB97M-V's).", "of_which_eV": {"zero-point": -0.15, "spin–orbit": 0.03}}, {"dissociative ionisation": "e⁻ + Ta(NtBu)(OH)3 → Ta(NtBu)(OH)2⁺ + OH + 2 e⁻", "eV": {"ωB97M-V": 12.35, "PBE0-D3(BJ)": 12.16, "r²SCAN-D4": 12.21, "B2GP-PLYP-D3(BJ)": 12.24}, "agreement": "They agree on its sign, and span 0.19 eV (2% of ωB97M-V's).", "of_which_eV": {"zero-point": -0.09, "spin–orbit": -0.01}, "dissociation_energy_of_Ta(NtBu)(OH)3⁺_into_these_in_ωB97M-V_eV": 4.29}, {"dissociative ionisation": "e⁻ + Ta(NtBu)(OH)3 → Ta(NtBu)(OH)2 + OH⁺ + 2 e⁻", "eV": {"ωB97M-V": 18.38, "PBE0-D3(BJ)": 18.28, "r²SCAN-D4": 18.37, "B2GP-PLYP-D3(BJ)": 18.39}, "agreement": "They agree on its sign, and span 0.11 eV (1% of ωB97M-V's).", "of_which_eV": {"zero-point": -0.19, "spin–orbit": 0.03}, "dissociation_energy_of_Ta(NtBu)(OH)3⁺_into_these_in_ωB97M-V_eV": 10.33}, {"dissociative attachment": "e⁻ + Ta(NtBu)(OH)3 → Ta(NtBu)(OH)2⁻ + OH", "eV": {"ωB97M-V": 4.51, "PBE0-D3(BJ)": 4.54, "r²SCAN-D4": 4.64, "B2GP-PLYP-D3(BJ)": 4.57}, "agreement": "They agree on its sign, and span 0.13 eV (3% of ωB97M-V's).", "of_which_eV": {"zero-point": -0.2, "spin–orbit": 0.03}, "dissociation_energy_of_Ta(NtBu)(OH)3⁻_into_these_in_ωB97M-V_eV": 4.2}, {"dissociative attachment": "e⁻ + Ta(NtBu)(OH)3 → Ta(NtBu)(OH)2 + OH⁻", "eV": {"ωB97M-V": 3.7, "PBE0-D3(BJ)": 3.74, "r²SCAN-D4": 3.76, "B2GP-PLYP-D3(BJ)": 3.72}, "agreement": "They agree on its sign, and span 0.06 eV (2% of ωB97M-V's).", "of_which_eV": {"zero-point": -0.14, "spin–orbit": 0.03}, "dissociation_energy_of_Ta(NtBu)(OH)3⁻_into_these_in_ωB97M-V_eV": 3.39}, {"ion pair": "e⁻ + Ta(NtBu)(OH)3 → Ta(NtBu)(OH)2⁺ + OH⁻ + e⁻", "eV": {"ωB97M-V": 10.64, "PBE0-D3(BJ)": 10.58, "r²SCAN-D4": 10.6, "B2GP-PLYP-D3(BJ)": 10.5}, "agreement": "They agree on its sign, and span 0.14 eV (1% of ωB97M-V's).", "of_which_eV": {"zero-point": -0.09, "spin–orbit": 0.0}}]}], "notes": ["In ωB97M-V the lowest dissociative ionisation here is e⁻ + Ta(NtBu)(OH)3 → Ta(OH)3 + NtBu⁺ (rearranged) + 2 e⁻, at 11.75 eV. It's the lowest in the other methods too.", "Of the thresholds given, the lowest whose ion keeps its own bonds is e⁻ + Ta(NtBu)(OH)3 → Ta(OH)3⁺ + NtBu + 2 e⁻, at 12.08 eV.", "In ωB97M-V the lowest dissociative attachment here is e⁻ + Ta(NtBu)(OH)3 → Ta(NtBu)(OH)2 + OH⁻, at 3.70 eV. It's the lowest in the other methods too."]}, "structures": [{"species": "Ta(NtBu)(OH)3", "spin": "singlet", "in_ωB97X-D3(BJ)": {"parts": [{"part": "Ta", "count": 1, "Hirshfeld_charge_e": 0.8}, {"part": "NtBu", "count": 1, "distances_Å": {"Ta–N": 1.762}, "Hirshfeld_charge_e": -0.28}, {"part": "OH", "count": 3, "distances_Å": {"Ta–O": 1.922}, "Hirshfeld_charge_e": -0.17}], "angles_degrees": {"N–Ta–O": [109], "O–Ta–O": [109, 110]}, "zero_point_energy_eV": 4.528, "atoms_Å": "Ta 0.000 0.000 0.000; C 3.126 2.425 -0.430; C 2.824 1.065 -1.076; C 3.912 0.049 -0.699; C 2.745 1.212 -2.602; N 1.554 0.589 -0.588; H 3.165 2.327 0.666; H 4.092 2.823 -0.780; H 2.338 3.152 -0.684; H 3.688 -0.933 -1.146; H 3.959 -0.072 0.395; H 4.901 0.377 -1.056; H 1.954 1.927 -2.877; H 2.511 0.241 -3.068; H 3.701 1.574 -3.015; O 0.250 -1.684 0.892; H 1.052 -2.189 1.042; O -1.198 -0.230 -1.485; H -1.056 -0.074 -2.421; O -0.742 1.274 1.233; H -0.391 2.114 1.536"}}, {"species": "Ta(NtBu)(OH)3⁺", "spin": "doublet", "⟨S²⟩_in_ωB97M-V": 0.76, "starts_relaxed": {"by the learned potential": 40, "by DFT": 3}, "in_ωB97X-D3(BJ)": {"parts": [{"part": "Ta", "count": 1, "Hirshfeld_charge_e": 1.01, "Hirshfeld_spin": 0.08}, {"part": "NtBu", "count": 1, "distances_Å": {"Ta–N": 1.884}, "Hirshfeld_charge_e": 0.15, "Hirshfeld_spin": 0.85}, {"part": "OH", "count": 2, "distances_Å": {"Ta–O": 1.841}, "Hirshfeld_charge_e": -0.05, "Hirshfeld_spin": 0.03}, {"part": "OH", "count": 1, "distances_Å": {"Ta–O": 1.854}, "Hirshfeld_charge_e": -0.07, "Hirshfeld_spin": 0.0}], "angles_degrees": {"N–Ta–O": [106, 108, 111], "O–Ta–O": [108, 109, 115]}, "zero_point_energy_eV": 4.464, "atoms_Å": "Ta 0.000 0.000 0.000; C -3.337 1.459 1.834; C -3.168 0.286 0.854; C -4.118 0.388 -0.346; C -3.389 -1.066 1.605; N -1.825 0.200 0.425; H -3.136 2.415 1.328; H -4.372 1.480 2.208; H -2.655 1.358 2.690; H -5.162 0.392 0.002; H -3.981 -0.464 -1.029; H -3.940 1.321 -0.902; H -2.707 -1.159 2.462; H -4.426 -1.064 1.973; H -3.256 -1.922 0.929; O 0.809 1.635 0.246; H 1.307 2.454 0.314; O 0.630 -1.358 1.073; H 1.138 -2.038 1.523; O 0.208 -0.490 -1.776; H -0.129 -0.705 -2.650"}}, {"species": "Ta(NtBu)(OH)3⁻", "spin": "doublet", "⟨S²⟩_in_ωB97M-V": 0.75, "starts_relaxed": {"by the learned potential": 40, "by DFT": 3}, "in_ωB97X-D3(BJ)": {"parts": [{"part": "Ta", "count": 1, "Hirshfeld_charge_e": 0.48, "Hirshfeld_spin": 0.81}, {"part": "NtBu", "count": 1, "distances_Å": {"Ta–N": 1.811}, "Hirshfeld_charge_e": -0.56, "Hirshfeld_spin": 0.03}, {"part": "OH", "count": 1, "distances_Å": {"Ta–O": 2.008}, "Hirshfeld_charge_e": -0.33, "Hirshfeld_spin": 0.06}, {"part": "OH", "count": 1, "distances_Å": {"Ta–O": 2.044}, "Hirshfeld_charge_e": -0.33, "Hirshfeld_spin": 0.08}, {"part": "OH", "count": 1, "distances_Å": {"Ta–O": 1.975}, "Hirshfeld_charge_e": -0.27, "Hirshfeld_spin": 0.03}], "angles_degrees": {"N–Ta–O": [109, 110, 123], "O–Ta–O": [80, 106, 128]}, "zero_point_energy_eV": 4.483, "atoms_Å": "Ta 0.000 0.000 0.000; C -3.341 1.473 1.296; C -3.170 0.177 0.482; C -4.088 0.231 -0.755; C -3.571 -1.027 1.356; N -1.809 0.036 0.068; H -3.044 2.339 0.684; H -4.385 1.615 1.634; H -2.681 1.447 2.178; H -5.153 0.333 -0.475; H -3.964 -0.687 -1.351; H -3.807 1.088 -1.390; H -2.911 -1.080 2.237; H -4.620 -0.959 1.698; H -3.443 -1.960 0.784; O 1.149 1.171 1.159; H 1.659 0.625 1.774; O 0.736 -1.388 1.308; H 0.375 -2.266 1.164; O 0.581 0.327 -1.859; H -0.117 0.344 -2.519"}}], "notes_on_the_results": {"doubts": ["In the reference determinant of B2GP-PLYP-D3(BJ), Ta(OH)3⁻ is a mixture of spins (⟨S²⟩ is 0.93, against 0.75 for a pure doublet), which makes B2GP-PLYP-D3(BJ) less sure."]}, "run_times": ["ωB97X-D3(BJ) relaxations of a neutral species, with its vibrations, and its single points in four functionals and with spin–orbit coupling, and its ions at that structure, its Hartree–Fock orbitals and its dipole in small fields, in PySCF (21 atoms): 1,201 s on 16 vCPUs (AMD EPYC).", "search over the ions' shapes, conformers and spins, with the learned potential OrbMol-v2, 4 runs (7 to 21 atoms): 35 to 194 s each on 4 vCPUs (AMD EPYC, Intel Xeon).", "ωB97X-D3(BJ) relaxations of a cation, with its vibrations, and its single points in four functionals and with spin–orbit coupling, in PySCF (21 atoms): 1,072 s on 16 vCPUs (Intel Xeon).", "ωB97X-D3(BJ) relaxations of an anion, with its vibrations, and its single points in four functionals and with spin–orbit coupling, in PySCF (21 atoms): 1,671 s on 16 vCPUs (Intel Xeon).", "ωB97X-D3(BJ) relaxations of a neutral species, with its vibrations, and its single points in four functionals and with spin–orbit coupling, and its ions at that structure, its Hartree–Fock orbitals and its dipole in small fields, in PySCF, 3 runs (2 to 14 atoms): 21 to 732 s each on 4 vCPUs (AMD EPYC).", "ωB97X-D3(BJ) relaxations of a cation, with its vibrations, and its single points in four functionals and with spin–orbit coupling, in PySCF, 3 runs (2 to 14 atoms): 16 to 588 s each on 4 vCPUs (AMD EPYC).", "ωB97X-D3(BJ) relaxations of an anion, with its vibrations, and its single points in four functionals and with spin–orbit coupling, in PySCF, 3 runs (2 to 14 atoms): 16 to 1,661 s each on 4 vCPUs (AMD EPYC).", "search over shapes, conformers and spins, with the learned potential OrbMol-v2 (14 atoms): 24 s on 4 vCPUs (AMD EPYC).", "ωB97X-D3(BJ) relaxations of a neutral species, with its vibrations, and its single points in four functionals and with spin–orbit coupling, and its ions at that structure, its Hartree–Fock orbitals and its dipole in small fields, in PySCF (19 atoms): 1,904 s on 8 vCPUs (AMD EPYC).", "ωB97X-D3(BJ) relaxations of a cation, with its vibrations, and its single points in four functionals and with spin–orbit coupling, in PySCF (19 atoms): 1,552 s on 8 vCPUs (AMD EPYC).", "ωB97X-D3(BJ) relaxations of an anion, with its vibrations, and its single points in four functionals and with spin–orbit coupling, in PySCF (19 atoms): 1,739 s on 8 vCPUs (AMD EPYC)."]}